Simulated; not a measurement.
{"molecule": "GaMe3(NMe3)", "what": "How trimethyl(trimethylamine)gallium ionises, takes up an electron and breaks into ions, in the gas", "formula": "C6H18GaN", "ligands": {"Me": "methyl", "NMe3": "trimethylamine"}, "about": "Each species is calculated as one molecule in vacuum, in its lowest form found. Molecules are chosen to fill series, and some have never been made.", "series": ["The ions of MMe3(NMe3), in the gas", "The ions of Ga(NMe3)X3, in the gas", "The ions of GaMe3L (L neutral), in the gas", "The ions of GaMeₙ(NMe3), in the gas", "Ions by the loss of Me from MMe3(NMe3), in the gas", "Ions by the loss of X from Ga(NMe3)X3, in the gas", "Ions by the loss of Me from GaMe3L (L neutral), in the gas", "Ions by the loss of Me from GaMeₙ(NMe3), in the gas", "Ions by the loss of NMe3 from MMe3(NMe3), in the gas", "Ions by the loss of NMe3 from Ga(NMe3)X3, in the gas", "Ions by the loss of L from GaMe3L (L neutral), in the gas", "Ions by the loss of NMe3 from GaMeₙ(NMe3), in the gas"], "method": {"program": "PySCF 2.15.1, with density fitting. Our own code converges most of its orbitals, by direct minimisation, moves the atoms, and does some of its sums in a faster order.", "structures": "Relaxed in ωB97X-D3(BJ) and def2-TZVP (def2-SVP on C and H past 12 atoms), with core potentials beyond Kr, and with diffuse s and p functions for an anion. Differences of its forces gave the harmonic vibrations. Hirshfeld's charges and spins rest on spherical, spin-restricted Hartree–Fock atoms in their ground configurations, with fractional fillings.", "search": "A neutral's shapes, conformers and spins were searched with the learned potential OrbMol-v2, and then with DFT. Each ion was relaxed in its likely spins, first in def2-SVP, from the neutral's structure, from forms that the potential proposed and, with up to 8 atoms, from stretched and bent ones. It's the lowest form that any start reached, even if its bonds changed. Other isomers weren't searched for, and may lie lower.", "energies": "Differences of single points on those structures, with all electrons and scalar relativity (X2C), in x2c-TZVPPall with diffuse s, p and d functions (on H, x2c-TZVPall with a diffuse s). Each electronic state is the lowest found in ωB97X-D3(BJ), and the other methods start from it. Open shells are unrestricted, and so is a singlet where that was found to lower it. The main method is ωB97M-V, whose VV10 term is added after convergence, and B2GP-PLYP is a double hybrid. Each species has the spin that is lowest in ωB97M-V, unless all three other functionals put another lower. PBE0, and r²SCAN more so, tend to spread a hole or an extra electron too widely, which makes such ions too stable. An anion counts only if it holds its electron, in ωB97M-V and at its own structure, since the energy of one that doesn't depends on the basis.", "shared_terms": "Every method's value includes the same spin–orbit shift, from two-component X2C with Boettger's screening, in a split-valence basis, with 30% exact and 70% non-collinear Slater exchange, whose spin part is scaled where a transition metal's spin would otherwise change. In tests that scaling itself lowered a state by up to 0.14 eV (2% of an ionisation energy), and which states had it isn't recorded. The shift can also miss much of a degenerate level's lowering, which matters most in small radicals of heavy metals. Adiabatic values and thresholds are for 0 K, with the same unscaled zero-point energies. Vertical ones have none. An affinity is positive where the anion lies below the neutral.", "neutrals_whose_search_was_refined_in_PBE0-D3(BJ)_in_dft": ["GaMe3(NMe3)", "CH3", "GaMe3", "NMe3"]}, "checks_against_measurements": ["On 58 measured vertical ionisation energies of main-group molecules (all closed-shell, and mostly halides, hydrides and organics), ωB97M-V is off by a mean of 0.14 eV (1.3%), which passes the limit of 3% that was set beforehand, as do its trends. It had no case like this one, so this counts as unchecked.", "On 34 measured adiabatic ionisation energies of main-group molecules (mostly small hydrides, halides and alkyls, and none of Ga, In, Sn or Zn), ωB97M-V is off by a mean of 0.16 eV (1.6%), which passes the limit of 3% that was set beforehand, as do its trends. It had no case like this one, so this counts as unchecked.", "On 16 measured thresholds of dissociative ionisation (of halomethanes, three hydrides and three carbonyls), ωB97M-V is off by a mean of 0.25 eV (2.1%), which passes the limit of 3% that was set beforehand, as do its trends. It had no case like this one, so this counts as unchecked.", "Vertical affinities and the other thresholds have no check of their own."], "check_of_the_search": "120 of these molecules, of up to 25 atoms, were drawn at random and calculated again from other starts, with twice the search. Of 63 main-group ones, 59 kept their ionisation energies and adiabatic affinity within 0.05 eV (about 0.5% of an ionisation energy), and in 1 a value changed by over 0.2 eV or only one search found the ion. Of 57 with a transition metal, 54 kept their ionisation energies and adiabatic affinity within 0.05 eV (about 0.5% of an ionisation energy), and in none a value changed by over 0.2 eV or only one search found the ion.", "check_in_a_second_code": "Psi4 1.11 repeated ωB97M-V's single points for 56 small molecules drawn at random, from its own first guess and with no search for the electronic state. Of 99 adiabatic ionisation energies and affinities, 88 agree within 0.02 eV (about 0.2% of an ionisation energy, or 1% of an affinity), and 9 differ by over 0.1 eV. In 8 of those Psi4's total energies are the higher, as they would be if it stopped in a higher state. The median difference is 0.3 meV. ", "ionisation": {"vertical_ionisation_energy": {"eV": {"ωB97M-V": 8.73, "PBE0-D3(BJ)": 8.46, "r²SCAN-D4": 8.32, "B2GP-PLYP-D3(BJ)": 8.65}, "agreement": "They agree on its sign, and span 0.41 eV (5% of ωB97M-V's).", "of_which_eV": {"spin–orbit": -0.02}}, "adiabatic_ionisation_energy": {"eV": {"ωB97M-V": 7.67, "PBE0-D3(BJ)": 7.52, "r²SCAN-D4": 7.43, "B2GP-PLYP-D3(BJ)": 7.58}, "agreement": "They agree on its sign, and span 0.24 eV (3% of ωB97M-V's).", "of_which_eV": {"zero-point": -0.04, "spin–orbit": 0.0}}, "the_ion's_relaxation_from_the_neutral's_structure_in_ωB97M-V_eV": -1.05, "the_orbital_that_is_emptied_in_ωB97M-V": {"percent_on": {"C 2p": 75, "Ga 4p": 11, "H 1s": 7, "C 2s": 5}, "rms_radius_Å": 1.9, "without_that_electron_it_is_a": "doublet"}}, "attachment": {"notes": ["At the neutral's structure, GaMe3(NMe3)⁻ isn't bound in these calculations, so no vertical affinity is given.", "No form of GaMe3(NMe3)⁻ was found that holds its electron and lies less than 1 eV above GaMe3(NMe3), in ωB97X-D3(BJ) and without zero-point energy.", "With its dipole of 4.2 D in ωB97M-V, the neutral may hold an electron very weakly at its own structure, farther out than these bases reach."]}, "breaking": {"a_threshold_is": "The least energy that an electron has to bring, for two parts at rest in their lowest forms. An ion can appear later than that, since no barrier or rate of breaking is calculated, and attachment happens only at the molecule's resonances, which aren't calculated either. A negative threshold means that the step gives out energy. To break a bond into neutrals or an ion pair, an electron usually has to excite the molecule first, which can take several eV more than the energy given. Only the breaks that are listed were calculated, and another, such as one within a ligand or the loss of H2 or HX, may need less.", "breaks": [{"parts": [{"species": "GaMe2(NMe3)", "name": "dimethyl(trimethylamine)gallium", "spins": {"GaMe2(NMe3)": "doublet", "GaMe2(NMe3)⁺": "singlet", "GaMe2(NMe3)⁻": "singlet"}, "in_ωB97M-V_eV": {"adiabatic ionisation energy": 4.68, "adiabatic electron affinity": 0.48}, "notes": ["In ωB97M-V the form found of GaMe2(NMe3)⁻ lies 0.73 eV above GaMe(NMe2)⁻ and C2H6, which were calculated separately, so it's at best metastable, and a loose complex of those would be lower."]}, {"species": "CH3", "name": "methyl radical", "spins": {"CH3": "doublet", "CH3⁺": "singlet", "CH3⁻": "singlet"}, "in_ωB97M-V_eV": {"adiabatic ionisation energy": 9.74, "adiabatic electron affinity": 0.05}}], "thresholds": [{"bond dissociation energy at 0 K": "GaMe3(NMe3) → GaMe2(NMe3) + CH3", "eV": {"ωB97M-V": 3.38, "PBE0-D3(BJ)": 3.23, "r²SCAN-D4": 3.07, "B2GP-PLYP-D3(BJ)": 3.32}, "agreement": "They agree on its sign, and span 0.31 eV (9% of ωB97M-V's).", "of_which_eV": {"zero-point": -0.19, "spin–orbit": 0.0}}, {"dissociative ionisation": "e⁻ + GaMe3(NMe3) → GaMe2(NMe3)⁺ + CH3 + 2 e⁻", "eV": {"ωB97M-V": 8.06, "PBE0-D3(BJ)": 7.94, "r²SCAN-D4": 7.88, "B2GP-PLYP-D3(BJ)": 7.96}, "agreement": "They agree on its sign, and span 0.18 eV (2% of ωB97M-V's).", "of_which_eV": {"zero-point": -0.14, "spin–orbit": 0.0}, "dissociation_energy_of_GaMe3(NMe3)⁺_into_these_in_ωB97M-V_eV": 0.39}, {"dissociative ionisation": "e⁻ + GaMe3(NMe3) → GaMe2(NMe3) + CH3⁺ + 2 e⁻", "eV": {"ωB97M-V": 13.12, "PBE0-D3(BJ)": 13.23, "r²SCAN-D4": 13.23, "B2GP-PLYP-D3(BJ)": 13.09}, "agreement": "They agree on its sign, and span 0.14 eV (1% of ωB97M-V's).", "of_which_eV": {"zero-point": -0.15, "spin–orbit": 0.0}, "dissociation_energy_of_GaMe3(NMe3)⁺_into_these_in_ωB97M-V_eV": 5.45}, {"dissociative attachment": "e⁻ + GaMe3(NMe3) → GaMe2(NMe3)⁻ + CH3", "eV": {"ωB97M-V": 2.91, "PBE0-D3(BJ)": 2.85, "r²SCAN-D4": 2.71, "B2GP-PLYP-D3(BJ)": 2.93}, "agreement": "They agree on its sign, and span 0.22 eV (8% of ωB97M-V's).", "of_which_eV": {"zero-point": -0.3, "spin–orbit": 0.0}}, {"dissociative attachment": "e⁻ + GaMe3(NMe3) → GaMe2(NMe3) + CH3⁻", "eV": {"ωB97M-V": 3.33, "PBE0-D3(BJ)": 3.31, "r²SCAN-D4": 3.2, "B2GP-PLYP-D3(BJ)": 3.36}, "agreement": "They agree on its sign, and span 0.16 eV (5% of ωB97M-V's).", "of_which_eV": {"zero-point": -0.22, "spin–orbit": 0.0}}, {"ion pair": "e⁻ + GaMe3(NMe3) → GaMe2(NMe3)⁺ + CH3⁻ + e⁻", "eV": {"ωB97M-V": 8.01, "PBE0-D3(BJ)": 8.02, "r²SCAN-D4": 8.01, "B2GP-PLYP-D3(BJ)": 8.01}, "agreement": "They agree on its sign, and span 0.01 eV (0% of ωB97M-V's).", "of_which_eV": {"zero-point": -0.17, "spin–orbit": 0.0}}]}, {"parts": [{"species": "GaMe3", "name": "trimethylgallium (TMGa)", "spins": {"GaMe3": "singlet", "GaMe3⁺": "doublet", "GaMe3⁻": "doublet"}, "in_ωB97M-V_eV": {"adiabatic ionisation energy": 8.58, "adiabatic electron affinity": -0.2}}, {"species": "NMe3", "name": "trimethylamine", "spins": {"NMe3": "singlet", "NMe3⁺": "doublet"}, "in_ωB97M-V_eV": {"adiabatic ionisation energy": 7.72}, "notes": ["No form of NMe3⁻ was found that holds its electron and lies less than 1 eV above NMe3, in ωB97X-D3(BJ) and without zero-point energy."]}], "thresholds": [{"bond dissociation energy at 0 K": "GaMe3(NMe3) → GaMe3 + NMe3", "eV": {"ωB97M-V": 0.88, "PBE0-D3(BJ)": 0.82, "r²SCAN-D4": 0.88, "B2GP-PLYP-D3(BJ)": 0.94}, "agreement": "They agree on its sign, and span 0.12 eV (14% of ωB97M-V's).", "of_which_eV": {"zero-point": -0.11, "spin–orbit": 0.0}}, {"dissociative ionisation": "e⁻ + GaMe3(NMe3) → GaMe3⁺ + NMe3 + 2 e⁻", "eV": {"ωB97M-V": 9.45, "PBE0-D3(BJ)": 9.27, "r²SCAN-D4": 9.23, "B2GP-PLYP-D3(BJ)": 9.46}, "agreement": "They agree on its sign, and span 0.23 eV (2% of ωB97M-V's).", "of_which_eV": {"zero-point": -0.14, "spin–orbit": 0.0}, "dissociation_energy_of_GaMe3(NMe3)⁺_into_these_in_ωB97M-V_eV": 1.78}, {"dissociative ionisation": "e⁻ + GaMe3(NMe3) → GaMe3 + NMe3⁺ + 2 e⁻", "eV": {"ωB97M-V": 8.6, "PBE0-D3(BJ)": 8.38, "r²SCAN-D4": 8.34, "B2GP-PLYP-D3(BJ)": 8.65}, "agreement": "They agree on its sign, and span 0.31 eV (4% of ωB97M-V's).", "of_which_eV": {"zero-point": -0.16, "spin–orbit": 0.0}, "dissociation_energy_of_GaMe3(NMe3)⁺_into_these_in_ωB97M-V_eV": 0.93}, {"dissociative attachment": "e⁻ + GaMe3(NMe3) → GaMe3⁻ + NMe3", "eV": {"ωB97M-V": 1.08, "PBE0-D3(BJ)": 0.95, "r²SCAN-D4": 0.92, "B2GP-PLYP-D3(BJ)": 1.13}, "agreement": "They agree on its sign, and span 0.21 eV (19% of ωB97M-V's).", "of_which_eV": {"zero-point": -0.17, "spin–orbit": 0.0}}, {"ion pair": "e⁻ + GaMe3(NMe3) → GaMe3⁻ + NMe3⁺ + e⁻", "eV": {"ωB97M-V": 8.8, "PBE0-D3(BJ)": 8.51, "r²SCAN-D4": 8.38, "B2GP-PLYP-D3(BJ)": 8.83}, "agreement": "They agree on its sign, and span 0.45 eV (5% of ωB97M-V's).", "of_which_eV": {"zero-point": -0.21, "spin–orbit": 0.0}}]}], "notes": ["In ωB97M-V the lowest dissociative ionisation here is e⁻ + GaMe3(NMe3) → GaMe2(NMe3)⁺ + CH3 + 2 e⁻, at 8.06 eV. It's the lowest in the other methods too.", "In ωB97M-V the lowest dissociative attachment here is e⁻ + GaMe3(NMe3) → GaMe3⁻ + NMe3, at 1.08 eV. It's the lowest in the other methods too."]}, "structures": [{"species": "GaMe3(NMe3)", "spin": "singlet", "in_ωB97X-D3(BJ)": {"parts": [{"part": "Ga", "count": 1, "Hirshfeld_charge_e": 0.38}, {"part": "Me", "count": 3, "distances_Å": {"Ga–C": 1.995}, "Hirshfeld_charge_e": -0.22}, {"part": "NMe3", "count": 1, "distances_Å": {"Ga–N": 2.173}, "Hirshfeld_charge_e": 0.29}], "angles_degrees": {"C–Ga–C": [116], "C–Ga–N": [101]}, "zero_point_energy_eV": 6.313, "atoms_Å": "Ga 0.000 0.000 0.000; C 0.419 -1.796 -0.762; H -0.509 -2.390 -0.807; H 0.812 -1.754 -1.793; H 1.135 -2.369 -0.150; C -1.305 1.116 -1.016; H -1.232 2.193 -0.789; H -2.329 0.809 -0.740; H -1.220 0.993 -2.109; C -0.082 0.125 1.990; H -0.331 1.138 2.349; H -0.875 -0.547 2.358; H 0.850 -0.192 2.488; C 2.977 0.234 0.054; N 1.852 1.062 -0.404; C 1.950 1.301 -1.851; C 1.829 2.338 0.324; H 2.984 -0.711 -0.504; H 2.854 0.009 1.121; H 3.939 0.756 -0.100; H 2.899 1.807 -2.104; H 1.898 0.342 -2.383; H 1.108 1.926 -2.175; H 1.763 2.143 1.402; H 2.739 2.929 0.115; H 0.945 2.916 0.020"}}, {"species": "GaMe3(NMe3)⁺", "spin": "doublet", "⟨S²⟩_in_ωB97M-V": 0.75, "starts_relaxed": {"by the learned potential": 24, "by DFT": 2}, "in_ωB97X-D3(BJ)": {"parts": [{"part": "Ga", "count": 1, "Hirshfeld_charge_e": 0.5, "Hirshfeld_spin": 0.13}, {"part": "Me", "count": 2, "distances_Å": {"Ga–C": 1.949}, "Hirshfeld_charge_e": -0.08, "Hirshfeld_spin": 0.05}, {"part": "Me", "count": 1, "distances_Å": {"Ga–C": 2.423}, "Hirshfeld_charge_e": 0.21, "Hirshfeld_spin": 0.77}, {"part": "NMe3", "count": 1, "distances_Å": {"Ga–N": 2.065}, "Hirshfeld_charge_e": 0.46, "Hirshfeld_spin": 0.01}], "angles_degrees": {"C–Ga–C": [97, 137], "C–Ga–N": [101, 108, 109]}, "zero_point_energy_eV": 6.277, "atoms_Å": "Ga 0.000 0.000 0.000; C 0.002 -1.587 -1.130; H -0.960 -2.112 -1.034; H 0.167 -1.363 -2.193; H 0.791 -2.280 -0.796; C -1.799 1.151 -1.143; H -1.596 2.170 -0.798; H -2.594 0.594 -0.637; H -1.571 0.888 -2.180; C -0.526 0.464 1.817; H -0.814 1.520 1.916; H -1.378 -0.158 2.129; H 0.304 0.269 2.516; C 2.790 0.405 -0.091; N 1.605 1.186 -0.530; C 1.670 1.412 -1.993; C 1.574 2.486 0.181; H 2.826 -0.549 -0.636; H 2.722 0.206 0.989; H 3.715 0.968 -0.291; H 2.587 1.966 -2.251; H 1.675 0.448 -2.517; H 0.800 1.998 -2.316; H 1.555 2.316 1.265; H 2.466 3.080 -0.076; H 0.676 3.047 -0.110"}}], "run_times": ["ωB97X-D3(BJ) relaxations of a neutral species, with its vibrations, and its single points in four functionals and with spin–orbit coupling, and its ions at that structure, its Hartree–Fock orbitals and its dipole in small fields, in PySCF, 2 runs (22 to 26 atoms): 1,740 to 2,029 s each on 8 vCPUs (AMD EPYC).", "search over the ions' shapes, conformers and spins, with the learned potential OrbMol-v2, 5 runs (4 to 26 atoms): 24 to 165 s each on 4 vCPUs (AMD EPYC).", "ωB97X-D3(BJ) relaxations of a cation, with its vibrations, and its single points in four functionals and with spin–orbit coupling, in PySCF, 2 runs (22 to 26 atoms): 623 to 2,226 s each on 8 vCPUs (AMD EPYC).", "ωB97X-D3(BJ) relaxations of an anion, in PySCF (26 atoms): 549 s on 8 vCPUs (AMD EPYC).", "search over shapes, conformers and spins, with the learned potential OrbMol-v2 (22 atoms): 92 s on 4 vCPUs (AMD EPYC).", "ωB97X-D3(BJ) relaxations of an anion, with its vibrations, and its single points in four functionals and with spin–orbit coupling, in PySCF (22 atoms): 914 s on 8 vCPUs (AMD EPYC).", "ωB97X-D3(BJ) relaxations of a neutral species, with its vibrations, and its single points in four functionals and with spin–orbit coupling, and its ions at that structure, its Hartree–Fock orbitals and its dipole in small fields, in PySCF, 3 runs (4 to 13 atoms): 35 to 462 s each on 4 vCPUs (AMD EPYC).", "ωB97X-D3(BJ) relaxations of a cation, with its vibrations, and its single points in four functionals and with spin–orbit coupling, in PySCF, 3 runs (4 to 13 atoms): 17 to 403 s each on 4 vCPUs (AMD EPYC).", "ωB97X-D3(BJ) relaxations of an anion, with its vibrations, and its single points in four functionals and with spin–orbit coupling, in PySCF, 2 runs (4 to 13 atoms): 29 to 648 s each on 4 vCPUs (AMD EPYC).", "ωB97X-D3(BJ) relaxations of an anion, in PySCF (13 atoms): 129 s on 4 vCPUs (AMD EPYC)."]}